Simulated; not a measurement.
{"formula": "C16H15NO2", "space_group": "P-1", "property": "refractive index and optical absorption", "method": {"name": "r²SCAN+rVV10 by independent particles, moved to HSE06's gap, without excitons, local fields, phonons or spin–orbit coupling", "program": "dft", "known_error": "In our tests on three crystals of molecules or rare-gas atoms the refractive index was 6 to 9% too high, partly because their relaxed cells are denser than the measured ones."}, "notes": ["Local fields, which are strong in a molecule or a molecular ion, would lower the index most along its bonds, and can halve the birefringence, though they hardly changed a carbonate's.", "The onsets rest on HSE06's gap, which is too narrow in such crystals, and leave out excitons, which lower a real edge and so take back much of that error, or reverse it. In our two tests, that gap lay 0.3 and 0.4 eV above the measured edge of absorption.", "Coordinates of k are in the reciprocal axes of the conventional cell.", "The remaining notes are on the crystal's structure and ground state.", "In a crystal of molecules, the gap in r²SCAN+rVV10 was typically 35 to 45% narrower than by G₀W₀ in our tests."], "caution": "Some of these results are doubtful; see the notes after them.", "structure": {"cell": {"a": 7.692, "b": 8.187, "c": 10.315, "alpha": 81.22, "beta": 79.98, "gamma": 80.71}, "sites": [["C", "2i", 0.0436, 0.2717, 0.0443], ["C", "2i", 0.0603, 0.5644, 0.329], ["C", "2i", 0.0717, 0.7331, 0.309], ["C", "2i", 0.0862, 0.5244, 0.686], ["C", "2i", 0.1271, 0.7363, 0.9041], ["C", "2i", 0.1249, 0.8244, 0.6628], ["C", "2i", 0.1433, 0.2794, 0.383], ["C", "2i", 0.1785, 0.8395, 0.7767], ["C", "2i", 0.2007, 0.4466, 0.3661], ["C", "2i", 0.232, 0.7815, 0.3244], ["C", "2i", 0.2812, 0.6537, 0.9735], ["C", "2i", 0.304, 0.961, 0.7816], ["C", "2i", 0.3615, 0.4929, 0.3784], ["C", "2i", 0.3752, 0.6635, 0.3563], ["C", "2i", 0.3983, 0.7835, 0.9859], ["C", "2i", 0.4623, 0.873, 0.8496], ["H", "2i", 0.0389, 0.1758, 0.7178], ["H", "2i", 0.0811, 0.3441, 0.9492], ["H", "2i", 0.1506, 0.2049, 0.0961], ["H", "2i", 0.1587, 0.9057, 0.5715], ["H", "2i", 0.2327, 0.5889, 0.0705], ["H", "2i", 0.2447, 0.9131, 0.3122], ["H", "2i", 0.2335, 0.059, 0.841], ["H", "2i", 0.3198, 0.8743, 0.0486], ["H", "2i", 0.3614, 0.5603, 0.9137], ["H", "2i", 0.3487, 0.0206, 0.6816], ["H", "2i", 0.4736, 0.4016, 0.4024], ["H", "2i", 0.4532, 0.0348, 0.1425], ["H", "2i", 0.4571, 0.2172, 0.2124], ["H", "2i", 0.5002, 0.7038, 0.3631], ["H", "2i", 0.5113, 0.7238, 0.0356], ["O", "2i", 0.2235, 0.1446, 0.4195], ["O", "2i", 0.2283, 0.4667, 0.7206], ["N", "2i", 0.0271, 0.6953, 0.6533]], "relaxed_in": "r²SCAN+rVV10", "starting_structure": "a measured one from the Crystallography Open Database"}, "values": {"refractive_index_at_long_wavelengths": 1.76, "electronic_permittivity": 3.11, "refractive_index_at_589_nm": 1.82, "refractive_index_at_589_nm_by_polarisation": {"at 25° from c": 1.63, "nearly perpendicular to the ac plane": 1.86, "at 15° from a": 1.94}, "birefringence_at_long_wavelengths": 0.278, "birefringence_at_589_nm": 0.317, "abbe_number": 20, "onset_of_direct_absorption_at_1_per_μm_eV": 3.73, "onset_above_band_gap_eV": 0.5, "onset_of_direct_absorption_at_10_per_μm_eV": 4.45, "direct_absorption_at_589_nm_per_μm": 0, "efficiency_of_an_ideal_solar_cell_0.5_μm_thick_by_direct_absorption_percent": 1.1}, "ground_state": {"method": "r²SCAN+rVV10", "program": "dft", "energy_above_hull_meV_per_atom": 187, "magnetic_order": "none"}, "notes_on_the_results": {"notes": ["Every transition is moved up by 0.83 eV, which makes the least direct gap 3.24 eV, as in HSE06. That is also its band gap, to within 0.02 eV.", "The transition across r²SCAN+rVV10's least direct gap, at the zone-boundary point k = (0, 0, 0.5), is weak: its Kane energy 2|p|²/m is 0.03 eV, as a mean over polarisations. The first transition at that point whose mean Kane energy is 1 eV or more lies 1.57 eV higher.", "Direct absorption that is under 1 per μm, but can still matter in a thick piece, begins at the least direct gap of 3.24 eV.", "Some polarisation reaches 1 per μm at 3.25 eV, but from 3.86 to 4.11 eV none does, and only at 4.40 eV do they all. The first polarisation lies at 24° from a and the last at 41° from c, 73° apart. In between, the strongest absorption falls back to 0.00 per μm, at 3.96 eV.", "Up to 10 eV, the mean ε₂, smoothed by 0.1 eV, has peaks of 4.0 at 4.7 eV, 4.4 at 5.4 eV, 1.0 at 7.7 eV and 1.4 at 8.8 eV.", "A weaker band lies below the main absorption, and the onset at 1 per μm may be either's.", "The remaining notes are on the crystal's structure and ground state.", "Its volume ends 6% smaller than in the measured structure from which it began. The calculation leaves out thermal and zero-point expansion."]}, "run_times": {"this_property": ["HSE06 single point with band energies (68 atoms, 18 k-points, bands at 6 k-points): 40 s on 32 vCPUs (Intel Xeon).", "r²SCAN+rVV10 single point with independent-particle optics (68 atoms, 32 k-points, 253 bands, k·p interpolation between the k-points): 53 s on 16 vCPUs (Intel Xeon).", "r²SCAN+rVV10 single point with independent-particle optics (68 atoms, 32 k-points, 1 k-point for the optics, 87 empty bands): 72 s on 16 vCPUs (Intel Xeon).", "Together these used 55 vCPU-minutes."]}}